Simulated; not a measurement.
{"formula": "Pt5As2", "space_group": "C2/c", "property": "relaxed structure and formation energy", "method": {"name": "r²SCAN", "program": "our DFT code", "known_error": "On compounds other than oxides and halides in our tests, it missed measured formation enthalpies by 0.06 eV per atom and volumes by 1.6% on average. Its competing phases and elements may have used any of our builds. Put on one zero, their energies agreed within 0.13 meV per atom in nine of ten, but about one magnetic run in fifty ended in another state."}, "notes": ["A learned potential took the relaxation's first steps, and DFT finished it. No distortion of lower symmetry was looked for, except any that an order of spins or orbitals brings, so the crystal may be unstable against one.", "The values with spin–orbit coupling rest on a further run, with no atom moved. All the others leave it out. In our tests on six compounds, our DFT code and VASP differed by 0.01 eV per atom on average in the coupling's effect on the formation energy.", "The hull is built from a list of measured and predicted phases of these elements, in the same method. Most of those were relaxed by a learned potential and then loosely by DFT, which in a few left the potential's cell as it was.", "In our tests the cohesive energies of 22 transition metals missed by 0.4 eV per atom on average, and a compound carries its elements' errors in proportion.", "The states at the Fermi level are averaged over about 0.1 eV.", "A label such as Pt1 counts that element's sites, in the structure's order.", "The formation energy is relative to fcc Pt and black As (not its usual form).", "Our list of phases has no other structure of this formula, so none was compared."], "structure": {"cell": {"a": 11.024, "b": 5.593, "c": 7.582, "beta": 98.18}, "sites": [["Pt", "4e", 0, 0.0974, 0.25], ["Pt", "8f", 0.1187, 0.2583, 0.9655], ["Pt", "8f", 0.137, 0.225, 0.5882], ["As", "8f", 0.1604, 0.4045, 0.2769]], "relaxed_in": "r²SCAN", "before_relaxation": {"source": "a calculated one from the Open Quantum Materials Database", "space_group": "C2/c", "cell": {"a": 11.015, "b": 5.565, "c": 7.655, "beta": 98.14}, "sites": [["Pt", "4e", 0, 0.0954, 0.25], ["Pt", "8f", 0.1193, 0.2575, 0.9647], ["Pt", "8f", 0.1367, 0.2259, 0.5831], ["As", "8f", 0.1612, 0.4059, 0.2742]]}}, "values": {"formation_energy_eV_per_atom": -0.269, "energy_above_hull_meV_per_atom": 0, "cohesive_energy_eV_per_atom": 5.15, "band_gap_eV": 0.0, "states_at_fermi_level_per_eV_per_atom": 0.45, "unenhanced_sommerfeld_coefficient_mJ_per_K2_per_mol_of_atoms": 1.07, "density_g_per_cm3": 16.15, "volume_Å3_per_atom": 16.52, "magnetic_order": "none", "formation_energy_with_spin_orbit_eV_per_atom": -0.233, "band_gap_with_spin_orbit_eV": 0.0, "states_at_fermi_level_with_spin_orbit_per_eV_per_atom": 0.43, "dimensions_of_bonding": 3, "is_polar": false, "nearest_neighbours_Å": {"Pt–As": 2.43}, "neighbours": {"Pt1": "2 As at 2.45 Å (91° apart) and 8 Pt at 2.75 to 2.87 Å", "Pt2": "2 As at 2.45 and 2.48 Å (106° apart) and 7 Pt at 2.78 to 3.03 Å", "Pt3": "3 As (1 at 2.43, 1 at 2.51 and 1 at 2.61 Å) and 7 Pt at 2.75 to 3.03 Å", "As": "6 Pt at 2.43 to 2.61 Å"}, "lowest_mixture_of_other_formulas": [{"formula": "Pt", "share_of_atoms": 0.571}, {"formula": "PtAs2", "space_group": "Pa-3", "share_of_atoms": 0.429, "formation_energy_eV_per_atom": -0.592, "structure_is_from": "the Materials Project"}], "energy_above_that_mixture_meV_per_atom": -15}, "notes_on_the_results": {"notes": ["Through its 2 As, Pt1 shares corners with 10 Pt (Pt–As–Pt 69 to 121°). Through its 2 As, Pt2 shares an edge with 1 Pt, and corners with 8 Pt (Pt–As–Pt 70 to 142°). Through its 3 As, Pt3 shares edges with 2 Pt, and corners with 11 Pt (Pt–As–Pt 69 to 145°).", "The relaxed crystal is itself among the listed phases, one built by analogy with a form of Pt₅P₂.", "No lower state came from starting with parallel spins."]}, "run_times": {"relaxation_and_ground_state": ["The learned potential PET-MAD, first guess at the structure, which DFT may not use (14 atoms): 17 s on 4 vCPUs (AMD EPYC).", "Our DFT code, r²SCAN single point, 2 runs (14 atoms): 19 s (36 k-points, spin-polarised) and 20 s (160 k-points, light settings) on 4 vCPUs.", "Our DFT code, r²SCAN single point, 3 runs (14 atoms): from 13 s (160 k-points, spin-polarised, light settings) to 18 s (450 k-points) on 16 vCPUs (AMD EPYC), summing to 46 s.", "Our DFT code, r²SCAN relaxation (14 atoms, 180 k-points, 7 steps): 25 s on 16 vCPUs (AMD EPYC).", "Our DFT code, r²SCAN single point with band energies (14 atoms, 240 k-points, bands at 282 k-points): 30 s on 16 vCPUs (AMD EPYC).", "Our DFT code, r²SCAN single point with density of states (14 atoms, 100 k-points, 800-point k-mesh for the density of states): 25 s on 16 vCPUs (Intel Xeon).", "Our DFT code, r²SCAN+SOC single point with density of states (14 atoms, 100 k-points, 800-point k-mesh for the density of states): 62 s on 16 vCPUs (AMD EPYC).", "Together these used 54 vCPU-minutes."]}}